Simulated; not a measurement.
{"formula": "Hf12TiN7", "space_group": "R-3", "property": "electric field gradients and quadrupole couplings", "method": {"name": "r²SCAN", "program": "dft", "known_error": "In our tests on 74 crystals, 83 quadrupole couplings of various elements lay typically 10% from the measured ones, and within 25% four times in five, though small ones can be far off."}, "notes": ["The gradients are for atoms at rest. Vzz is the tensor's principal value of largest size. A coupling is the size of eQVzz/h, for the isotope's tabulated quadrupole moment Q (Stone, IAEA, INDC(NDS)-0833, 2021). A site's number counts its element's sites in the structure's order.", "Spin–orbit coupling is left out, which can move the gradients at and beside Hf. In our tests it moved some heavy elements' by next to nothing, and Bi's in Bi₂Se₃ by over half."], "caution": "Some of these results are doubtful; see the notes after them.", "values": {"sites": {"Hf1": {"Vzz_1e21_V_per_m2": 9.89, "asymmetry": 0.23, "isotope": "177Hf", "quadrupole_coupling_size_MHz": 806, "highest_NQR_line_MHz": 172}, "Hf2": {"Vzz_1e21_V_per_m2": -11.1, "asymmetry": 0.79, "isotope": "177Hf", "quadrupole_coupling_size_MHz": 905, "highest_NQR_line_MHz": 181}, "Ti": {"Vzz_1e21_V_per_m2": 0.35, "asymmetry": 0.0, "isotope": "49Ti", "quadrupole_coupling_size_MHz": 2.09, "highest_NQR_line_MHz": 0.447}, "N1": {"Vzz_1e21_V_per_m2": -0.45, "asymmetry": 0.0, "Vzz_axis": "along c", "isotope": "14N", "quadrupole_coupling_size_MHz": 0.223, "highest_NQR_line_MHz": 0.167}, "N2": {"Vzz_1e21_V_per_m2": 0.92, "asymmetry": 0.53, "Vzz_axis": "along its bonds to Hf and Ti", "isotope": "14N", "quadrupole_coupling_size_MHz": 0.452, "highest_NQR_line_MHz": 0.4}}}, "structure": {"cell": {"a": 11.445, "c": 7.833}, "sites": [["Hf", "18f", 0.0268, 0.4378, 0.6622], ["Hf", "18f", 0.0532, 0.8781, 0.3292], ["Ti", "3a", 0, 0, 0], ["N", "3b", 0, 0, 0.5], ["N", "18f", 0.0511, 0.8757, 0.837]], "relaxed_in": "r²SCAN", "starting_structure": "a calculated one from the Alexandria database"}, "ground_state": {"method": "r²SCAN", "program": "dft", "energy_above_hull_meV_per_atom": 114, "magnetic_order": "none"}, "notes_on_the_results": {"notes": ["By Löwdin's projections, N1's p orbital along the axis of Vzz holds 1.41 electrons, and the two across it 1.38 each on average; N2's p orbital along the axis of Vzz holds 1.39 electrons, and the two across it 1.41 each on average. These counts move charge from anions to cations, so they compare only between sites with like neighbours, and to about 0.03 electron. In our tests an imbalance of under 0.2 electron followed the gradient poorly.", "At Hf1, Hf2 and Ti, a coarser mesh of k-points may change the gradient by up to a quarter, or by 0.04 × 10²¹ V/m² where it is small."]}, "run_times": {"this_property": ["r²SCAN single point with electric field gradients, 2 runs (20 atoms): 17 s (7×7×7 k-mesh) and 50 s (9×9×9 k-mesh) on 16 vCPUs (AMD EPYC).", "r²SCAN single point (20 atoms, 7×7×7 k-mesh): 25 s on 16 vCPUs (AMD EPYC).", "Together these used 25 vCPU-minutes."]}}